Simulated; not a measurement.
{"formula": "SrCuAs2", "space_group": "P4/nmm", "property": "plasma frequency and Fermi velocity", "method": {"name": "r²SCAN", "program": "The DFT code and BoltzTraP2 26.3.1", "known_error": "In our tests on 28 metals, its plasma frequencies missed the measured ones by 13% in the median and were mostly too high, most of all in the magnets Fe and FeSn, at 1.7 and 2.6 times the measured."}, "notes": ["The sums over the Fermi surface are at 300 K, without spin–orbit coupling. The plasma frequency is Drude's, unscreened. All electrons are taken to have one mean free path λ, which isn't calculated. Correlations that make electrons heavier are left out."], "caution": "Some of these results are doubtful; see the notes after them.", "structure": {"origin_choice": 2, "cell": {"a": 3.935, "c": 11.198}, "sites": [["Sr", "2c", 0.25, 0.25, 0.2646], ["Cu", "2a", 0.75, 0.25, 0], ["As", "2b", 0.75, 0.25, 0.5], ["As", "2c", 0.25, 0.25, 0.87]], "relaxed_in": "r²SCAN", "starting_structure": "a calculated one from the Alexandria database"}, "values": {"plasma_frequency_eV": 4.64, "rms_fermi_velocity_1e5_m_per_s": 5.45, "resistivity_times_mean_free_path_1e-16_ohm_m2": 15.9, "lowest_plasma_frequency_eV": 0.98, "highest_plasma_frequency_eV": 5.64, "resistivity_times_mean_free_path_along_best_axis_1e-16_ohm_m2": 11.1, "resistivity_times_mean_free_path_along_worst_axis_1e-16_ohm_m2": 134}, "ground_state": {"method": "r²SCAN", "program": "dft", "energy_above_hull_meV_per_atom": 68, "magnetic_order": "none"}, "notes_on_the_results": {"notes": ["The plasma frequency is 5.64 eV in the ab plane and 0.98 along c, with a root mean square of 4.64. On their own k-mesh, these sums have 0.60 states per eV and atom at the Fermi level.", "The resistivity times λ is 11.1 × 10⁻¹⁶ Ω m² in the ab plane and 134 along c, with a harmonic mean of 15.9.", "These figures aren't quite converged: between the two densest k-meshes that were used, the lowest, the middle and the highest plasma frequency differ by 0.01, 0.18 and 0.18 eV, and their root mean square by 3%.", "A check of the slopes at some points suggests that the interpolation makes the plasma frequency about 3% too low.", "The remaining notes are on the crystal's structure and ground state.", "Another structure of this formula, one from Alexandria in space group Cmcm, lies 42 meV per atom below the crystal."]}, "run_times": {"this_property": ["r²SCAN single point with band energies, 2 runs (8 atoms, 256 k-points): 18 s (bands at 56 k-points) and 19 s (bands at 126 k-points) on 4 vCPUs (Intel Xeon).", "r²SCAN single point with band energies, 22 runs (8 atoms, 256 k-points): from 14 s (bands at 320 k-points) to 60 s (bands at 1,542 k-points) on 16 vCPUs (Intel Xeon), summing to 11 min.", "BoltzTraP2, band interpolation and Boltzmann transport, 5 runs (8 atoms, 8 bands): from 3 s (56 irreducible k-points) to 32 s (1,944 irreducible k-points) on 4 vCPUs (AMD EPYC), summing to 51 s.", "BoltzTraP2, band interpolation and Boltzmann transport, 2 runs (8 atoms, 8 bands): 1.9 min (5,100 irreducible k-points) and 14 min (13,872 irreducible k-points) on 32 vCPUs (AMD EPYC).", "Together these used 12 vCPU-hours."]}}